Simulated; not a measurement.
{"formula": "Rb3K2PuO6", "space_group": "C2/m", "property": "orbital make-up of the electronic states", "method": {"name": "r²SCAN+U (U = 1 eV on Pu), with Löwdin's projections of the states", "program": "dft", "known_error": "We haven't tested it with a U on an f shell, and without a U another choice of orbitals often changes a share by 10 to 60% of itself, and typically moves a centre by 0.1 eV, or by 0.3 for an early metal's d and 0.7 for a metal's p."}, "notes": ["The DFT code projects the states on free atoms' orbitals, made orthogonal by Löwdin's method, and our own script averages over energy, so counts and shares are approximate.", "A shell's centre is the mean energy of the middle 80% of its filled states, over all its element's atoms, and its marks are the means around their 10% and 90% points. Its count includes its share of the bonds, so a formally empty shell has one too.", "What a shell has below the lowest energy that is counted, as in the 2s bands of N, O and F, is left out, so its count can be short.", "Energies are from the valence-band top, and states are counted down to −12 eV, or −17 for Rb 4p and K 3p. A shell may have gaps between its marks, so its centre is a mean and needn't be a level. Weight in a distant band can pull a mark far out, and the centre too.", "The U lowers the filled states of the shell that it acts on and raises the empty ones, so these figures depend on its size.", "In reality the 5f states of Pu are much changed by spin–orbit coupling and by correlation, which are left out, so their figures are only a rough guide.", "The shares of the highest filled and the lowest empty state are means over any states that are degenerate with them. Those within 0.3 eV can differ, since a flatter band nearby can outweigh that state.", "The rest of the states lies in shells that aren't named, such as most elements' outer s, or in no orbital, as between the atoms. Most metals' empty p shells aren't projected on, so their neighbours' counts and shares take in part of that weight.", "The d shell of Pu is wide enough to take in part of the neighbours' states, so its weight in the filled states can be too high.", "These states are calculated without spin–orbit coupling, which would split Rb 4p.", "The remaining notes are on the crystal's structure and ground state.", "With spin–orbit coupling a gap in r²SCAN+U is usually too narrow, so it needn't be nearer the real one than the gap without.", "r²SCAN+U can choose the wrong magnetic order, or give one to a crystal that really has none."], "caution": "The crystal's structure or ground state is in some doubt; see the notes after the results.", "structure": {"cell": {"a": 6.552, "b": 11.216, "c": 6.583, "beta": 109.21}, "sites": [["Rb", "2a", 0, 0, 0], ["Rb", "4g", 0, 0.3256, 0], ["K", "4h", 0, 0.1656, 0.5], ["Pu", "2d", 0, 0.5, 0.5], ["O", "4i", 0.3133, 0, 0.6912], ["O", "8j", 0.1896, 0.3725, 0.6879]], "relaxed_in": "r²SCAN+U (U = 1 eV on Pu)", "starting_structure": "a calculated one from the Alexandria database"}, "values": {"filled_shells": {"Rb 4p": {"electrons_per_atom": 5.9, "centre_eV": -9.98, "lower_mark_eV": -10.5, "upper_mark_eV": -9.7}, "K 3p": {"electrons_per_atom": 6.0, "centre_eV": -11.89, "lower_mark_eV": -12.1, "upper_mark_eV": -11.7}, "Pu 6d": {"electrons_per_atom": 1.7, "centre_eV": -2.41, "lower_mark_eV": -4.1, "upper_mark_eV": -2.1}, "Pu 5f": {"electrons_per_atom": 4.7, "centre_eV": -1.41, "lower_mark_eV": -2.1, "upper_mark_eV": -0.6}, "O 2p": {"electrons_per_atom": 4.8, "centre_eV": -1.32, "lower_mark_eV": -2.6, "upper_mark_eV": -0.2}}, "shares_within_0.3_eV_of_the_valence_band_top_percent": {"O 2p": 89, "Pu 5f": 4, "the rest": 7}, "shares_within_0.3_eV_of_the_conduction_band_bottom_percent": {"Pu 5f": 76, "O 2p": 20, "the rest": 4}, "shares_of_the_highest_filled_state_percent": {"O 2p": 84, "Pu 5f": 6, "the rest": 10}, "shares_of_the_lowest_empty_state_percent": {"Pu 5f": 77, "O 2p": 18, "the rest": 6}, "other_spins_edge_below_the_valence_band_top_eV": 0.05, "other_spins_edge_above_the_conduction_band_bottom_eV": 0.25, "top_and_bottom_have_opposite_spins": true}, "ground_state": {"method": "r²SCAN+U", "program": "dft", "energy_above_hull_meV_per_atom": 0, "magnetic_order": "ferromagnetic", "kind_of_order_is_decided_in_this_method": false}, "notes_on_the_results": {"notes": ["The highest energy at which Rb 4p holds most of the states is −9.60 eV, and the next band begins 6.75 eV above that. The highest energy at which K 3p holds most of the states is −11.70 eV, and the next band begins 1.05 eV above that.", "The remaining notes are on the crystal's structure and ground state.", "The ground state's moments on plutonium are the spins alone, without the orbital moments that spin–orbit coupling brings. The real moments on plutonium, and their order, may be quite different, or they may vanish.", "The magnetic order is undecided, since the lowest states are too close to rank with confidence.", "The electrons with a U may settle in several states, and this is the lowest that a search found in this cell."]}, "run_times": {"this_property": ["r²SCAN+U single point with density of states (12 atoms, 100 k-points, 900-point k-mesh for the density of states, spin-polarised): 47 s on 16 vCPUs (AMD EPYC)."]}}